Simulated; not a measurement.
{"formula": "RbPuNbO6", "space_group": "C2", "property": "effective masses", "method": {"name": "r²SCAN without spin–orbit coupling or phonons, as the bare bands' conductivity masses, averaged over each edge's carriers at 300 K", "program": "The DFT code and BoltzTraP2 26.3.1"}, "notes": ["A carrier's mass is the harmonic mean over directions.", "The distance to the next band is the least at one k-point, among the states within 0.1 eV of the edge.", "A density-of-states mass is that of one band with both spins which would hold as many carriers.", "The moments are held in their order, which a real crystal may have lost at 300 K. Another order, even of nearly the same energy, can halve or double a heavy mass.", "Values are capped at 50 mₑ. A heavier mass is only rough, and the interpolation's noise can make it far too light.", "In reality an actinide's 5f bands are much changed by spin–orbit coupling and by correlation, which are left out, so the figures for any edge that is made of them are only a rough guide.", "Coordinates of k are in the reciprocal axes of the conventional cell.", "The remaining notes are on the crystal's structure and ground state.", "A partly filled 5f shell has several states in r²SCAN, and a calculation can end in one that is up to 0.1 eV per atom above the lowest, with another gap and another ranking of the magnetic orders.", "r²SCAN puts the filled 5f levels of plutonium too high and the empty ones too low, so the real gap may be much wider than r²SCAN's, as it was by 1.5 to 2 eV in our tests of three dioxides.", "r²SCAN can choose the wrong magnetic order, or give one to a crystal that really has none."], "caution": "Some of these results are doubtful; see the notes after them.", "structure": {"cell": {"a": 5.298, "b": 10.488, "c": 6.115, "beta": 93.98}, "sites": [["Rb", "2a", 0, 0, 0], ["Pu", "2b", 0, 0.6854, 0.5], ["Nb", "2b", 0, 0.3797, 0.5], ["O", "4c", 0.1301, 0.504, 0.3284], ["O", "4c", 0.2129, 0.8195, 0.3201], ["O", "4c", 0.2158, 0.1958, 0.3152]], "relaxed_in": "r²SCAN", "starting_structure": "a calculated one from the Alexandria database"}, "values": {"electron_mass_mₑ": 41, "electron_masses_by_direction_mₑ": {"along a": 27, "along b": 29, "normal to the ab plane": "over 50"}, "electron_density_of_states_mass_mₑ": 17, "effective_density_of_conduction_states_at_300_K_per_cm3": 1.7e+21, "conduction_bottom_at": "near k = (0.6, 0, −0.41)", "distance_to_the_next_conduction_band_of_its_spin_eV": 0.34, "distance_to_the_conduction_bottom_of_the_other_spin_eV": 0.45, "hole_mass_mₑ": 10, "hole_masses_by_direction_mₑ": {"along a": 5.5, "along b": 9.6, "normal to the ab plane": "over 50"}, "hole_density_of_states_mass_mₑ": 10, "effective_density_of_valence_states_at_300_K_per_cm3": 8.3e+20, "valence_top_at": "near k = (0.6, 0, −0.41)", "distance_to_the_next_valence_band_of_its_spin_eV": 0.31, "distance_to_the_valence_top_of_the_other_spin_eV": 0.72}, "ground_state": {"method": "r²SCAN", "program": "dft", "energy_above_hull_meV_per_atom": 69, "magnetic_order": "ferromagnetic", "kind_of_order_is_decided_in_this_method": false}, "notes_on_the_results": {"notes": ["Electrons, whose edge lies at a point near k = (0.6, 0, −0.41): 27.4 mₑ along a, 29.0 along b and 730 normal to the ab plane, with a harmonic mean of 41.4. Their density-of-states mass, that of one band with both spins which would hold as many carriers as all their valleys do, is 16.9 mₑ. At the edge's own wavevector, the next band of its spin lies 0.43 eV higher. Among the states within 0.1 eV of the edge, that vertical distance falls to about 0.34 eV. The other spin's edge lies about 0.45 eV higher.", "Holes, whose edge lies at a point near k = (0.6, 0, −0.41): 5.50 mₑ along a, 9.63 along b and 550 normal to the ab plane, with a harmonic mean of 10.4. Their density-of-states mass, that of one band with both spins which would hold as many carriers as all their valleys do, is 10.3 mₑ. At the edge's own wavevector, the next band of its spin lies 0.45 eV lower. Among the states within 0.1 eV of the edge, that vertical distance falls to about 0.31 eV. The other spin's edge lies about 0.72 eV lower.", "HSE06 puts the conduction bottom near k = (0.6, 0, −0.27), so the electrons' masses may differ from these.", "HSE06 puts the valence top near k = (0.6, 0, −0.27), so the holes' masses may differ from these.", "The gap of these bands, 1.32 eV, is well under HSE06's, 3.26, so their edges may be other states than the real ones, or have other shapes.", "The remaining notes are on the crystal's structure and ground state.", "The ground state's moments on plutonium are the spins alone, without the orbital moments that spin–orbit coupling brings. The real moments on plutonium, and their order, may be quite different, or they may vanish.", "The magnetic order is undecided, since the lowest states are too close to rank with confidence."], "on_the_method": {"known_error": "We have no test on magnets or on bands as narrow as its electrons' and holes', whose masses depend strongly on the functional, and whose real carriers often hop as small polarons."}}, "run_times": {"this_property": ["r²SCAN single point with band energies, 5 runs (9 atoms, 240 k-points, spin-polarised): from 24 s (bands at 2 k-points) to 69 s (bands at 320 k-points) on 16 vCPUs, summing to 3.2 min.", "BoltzTraP2, band interpolation and Boltzmann transport (9 atoms, 5 bands, 355 irreducible k-points): 7 s on 4 vCPUs (Intel Xeon).", "Together these used 52 vCPU-minutes."]}}